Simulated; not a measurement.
{"formula": "Pd4GeSi3", "space_group": "Pm", "property": "band gap", "method": {"name": "HSE06, without phonons or spin–orbit coupling", "program": "dft", "known_error": "In our tests HSE06 closed several narrow gaps, of up to 0.3 eV, and an optical one of 0.75 eV. A zero can also be false where the real crystal has a lower symmetry."}, "values": {"band_gap_eV": 0.0}, "structure": {"cell": {"a": 5.63, "b": 3.477, "c": 6.175, "beta": 90.06}, "sites": [["Pd", "1a", 0, 0, 0], ["Pd", "1a", 0.4939, 0, 0.8867], ["Pd", "1b", 0.0093, 0.5, 0.3717], ["Pd", "1b", 0.4959, 0.5, 0.4936], ["Ge", "1a", 0.8231, 0, 0.6137], ["Si", "1a", 0.3223, 0, 0.2614], ["Si", "1b", 0.1808, 0.5, 0.7642], ["Si", "1b", 0.6801, 0.5, 0.1167]], "relaxed_in": "r²SCAN", "starting_structure": "a calculated one from the Open Quantum Materials Database"}, "ground_state": {"method": "r²SCAN", "program": "dft", "energy_above_hull_meV_per_atom": 30, "band_gap_eV": 0.0, "magnetic_order": "none"}, "run_times": {"this_property": ["HSE06 single point with band energies (8 atoms, 128 k-points, bands at 6 k-points): 55 s on 16 vCPUs (Intel Xeon)."]}}